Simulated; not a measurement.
{"formula": "GaRhS3", "space_group": "Pnma", "property": "electric field gradients and quadrupole couplings", "method": {"name": "r²SCAN", "program": "dft", "known_error": "In our tests on 74 crystals, 83 quadrupole couplings of various elements lay typically 10% from the measured ones, and within 25% four times in five, though small ones can be far off."}, "notes": ["The gradients are for atoms at rest. Vzz is the tensor's principal value of largest size. A coupling is the size of eQVzz/h, for the isotope's tabulated quadrupole moment Q (Stone, IAEA, INDC(NDS)-0833, 2021). A site's number counts its element's sites in the structure's order.", "The remaining notes are on the crystal's structure and ground state.", "The gap in r²SCAN is typically 20 to 30% too narrow, by our tests."], "values": {"sites": {"Ga": {"Vzz_1e21_V_per_m2": 2.07, "asymmetry": 0.75, "Vzz_axis": "at 57° to its shortest bond (to S)", "isotope": "69Ga", "quadrupole_coupling_size_MHz": 8.58, "highest_NQR_line_MHz": 4.68}, "Rh": {"Vzz_1e21_V_per_m2": 2.55, "asymmetry": 0.13}, "S1": {"Vzz_1e21_V_per_m2": -5.23, "asymmetry": 0.32, "isotope": "33S", "quadrupole_coupling_size_MHz": 8.77, "highest_NQR_line_MHz": 4.46}, "S2": {"Vzz_1e21_V_per_m2": -4.77, "asymmetry": 0.09, "isotope": "33S", "quadrupole_coupling_size_MHz": 8.01, "highest_NQR_line_MHz": 4.01}, "S3": {"Vzz_1e21_V_per_m2": 4.45, "asymmetry": 0.22, "isotope": "33S", "quadrupole_coupling_size_MHz": 7.47, "highest_NQR_line_MHz": 3.76}}}, "structure": {"cell": {"a": 9.698, "b": 3.613, "c": 11.928}, "sites": [["Ga", "4c", 0.2435, 0.25, 0.204], ["Rh", "4c", 0.4058, 0.25, 0.8928], ["S", "4c", 0.2586, 0.25, 0.3941], ["S", "4c", 0.3997, 0.25, 0.6901], ["S", "4c", 0.4351, 0.25, 0.0913]], "relaxed_in": "r²SCAN", "starting_structure": "a guess, made by putting other elements into another crystal's structure, and relaxing or resizing it with learned potentials"}, "ground_state": {"method": "r²SCAN", "program": "dft", "energy_above_hull_meV_per_atom": 0, "magnetic_order": "none"}, "notes_on_the_results": {"notes": ["By Löwdin's projections, Ga's p orbital along the axis of Vzz holds 0.52 electrons, and the two across it 0.56 each on average. These counts move charge from anions to cations, so they compare only between sites with like neighbours, and to about 0.03 electron. In our tests an imbalance of under 0.2 electron followed the gradient poorly."]}, "run_times": {"this_property": ["r²SCAN single point with electric field gradients (20 atoms, 96 k-points): 33 s on 4 vCPUs (AMD EPYC).", "r²SCAN single point (20 atoms, 96 k-points): 44 s on 4 vCPUs (AMD EPYC).", "Together these used 5.1 vCPU-minutes."]}}